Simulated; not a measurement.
{"formula": "Nb6MoPt", "space_group": "I4/mmm", "property": "optical response and colour of a metal", "method": {"name": "r²SCAN", "program": "dft", "known_error": "In our tests on 21 metals, its reflectance near 633 nm missed the measured one by 4 percentage points in the median, but by 19 to 28 in copper, TiN and AuAl₂, and in an earlier test by 38 in VN."}, "notes": ["The spectrum is that of independent particles, without local fields or spin–orbit coupling. The free electrons' damping isn't calculated, but taken as 0.1 eV. The transitions between bands are smeared by 0.1 eV, and their lifetimes, which would smooth peaks and dips, are left out.", "A reflectance is a flat surface's at normal incidence, and the colour is that of its mirror reflection in daylight. They and ε are means over polarisations. The film is free-standing and has that mean ε, and the sunlight is AM1.5G. The sphere is far smaller than the wavelength, and a value for a range is a mean over photon energy.", "The lowest plasmon is taken as the first energy at which ε₁ rises through zero with an ε₂ under 2, or under 5 if that zero is sharp. The strongest peak of energy loss can lie far higher. Over 8 eV ε₁ often grazes zero, so the plasmon can be many eV wide, and another zero could have counted. Its energy hasn't been tested against measurement."], "values": {"unscreened_plasma_energy_of_free_electrons_eV": 4.95, "least_unscreened_plasma_energy_over_polarisations_eV": 4.34, "polarisation_of_plasmon_and_onset": "across c", "lowest_plasmon_eV": 11.99, "interband_onset_eV": null, "reflectance_percent": {"450 nm": 59, "550 nm": 63, "633 nm": 67, "650 nm": 68}, "permittivity_at_633_nm": {"ε1": -10, "ε2": 31}, "interband_ε2": {"0.5 eV": 114, "0.75 eV": 77, "1 eV": 64, "1.25 eV": 47, "1.5 eV": 40, "2 eV": 30, "3 eV": 18, "5 eV": 16}, "plasmonic_quality_−ε1/ε2_at_633_nm": 0.33, "colour_CIELAB": {"L*": 84, "a*": 1, "b*": 4, "C*": 4}, "sunlight_absorbed_by_an_opaque_piece_percent": 32, "daylight_through_a_10_nm_film_percent": 16, "width_of_hyperbolic_range_eV": 0.0, "absorption_of_a_small_sphere_in_water_um2_per_um3": {"400 to 700 nm": 11, "700 to 1350 nm": 3.0}, "mean_interband_ε2_from_800_to_2500_nm": 64}, "structure": {"cell": {"a": 4.6, "c": 13.084}, "sites": [["Nb", "4e", 0, 0, 0.2477], ["Nb", "8g", 0, 0.5, 0.1241], ["Mo", "2a", 0, 0, 0], ["Pt", "2b", 0, 0, 0.5]], "relaxed_in": "r²SCAN", "starting_structure": "a calculated one from the Alexandria database"}, "ground_state": {"method": "r²SCAN", "program": "dft", "energy_above_hull_meV_per_atom": 75, "magnetic_order": "none"}, "notes_on_the_results": {"notes": ["The free electrons' plasma energy is 4.95 eV (5.2 across c and 4.3 along c). The plasmon is given for light polarised across c, where the crystal conducts best. With the transitions between bands, the lowest plasmon lies at 11.99 eV, where that polarisation's ε₁ rises through zero and ε₂, with the free electrons' part, is 1.9.", "For light polarised across c, the ε₂ of the transitions between bands is already over 1 at 0.3 eV, the lowest energy that is looked at, so no onset is given. A clear window, in which it stays under 1 just above the plasmon, is looked for only where the plasmon lies under 5 eV.", "At 633 nm, depending on the polarisation, it reflects 66% across c and 70% along c, a contrast of 4 points.", "The absorption of a small sphere of it in water has no strong, clear peak between 0.5 and 5 eV, but rises to 32 μm² per μm³ by 5 eV. The sphere's plasmon needs ε₁ near −3.5 and a small ε₂.", "From 4.11 eV to 4.42 eV, ε₁ is negative for one polarisation and positive for another. But to count as hyperbolic it has to be larger in size than ε₂ in both, and no such range is 0.05 eV wide. Within that stretch it comes nearest at 4.28 eV, where ε is −2.3 + 18i across c and 1.2 + 17i along c."]}, "run_times": {"this_property": ["r²SCAN single point with independent-particle optics (8 atoms, 512 k-points, 138 bands, k·p interpolation between the k-points): 2.1 min on 4 vCPUs (Intel Xeon)."]}}